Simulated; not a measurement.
{"formula": "Ca2MnNbO6", "space_group": "P2_1/c", "property": "refractive index and optical absorption", "method": {"name": "r²SCAN+U by independent particles, moved to HSE06's gap, without excitons, local fields, phonons or spin–orbit coupling", "program": "dft", "known_error": "We have no test on magnets, and in our tests on 54 other crystals with direct gaps over 1.2 eV, it missed the refractive index measured below the gap by 3% on average."}, "notes": ["HSE06 can hold up moments and open a false gap in a compound that is really a metal, as many with one d electron or a mixed valence are.", "The onsets share the error of HSE06's gap. In our tests on 44 magnetic insulators of 3d metals, HSE06 missed the measured gap, mostly an edge of absorption, by 0.7 eV on average, and was usually too wide.", "The remaining notes are on the crystal's structure and ground state.", "In our tests on oxides, the gap in r²SCAN with a U missed measured ones by 0.5 eV on average, and was about as often too wide as too narrow.", "r²SCAN+U can choose the wrong magnetic order, or give one to a crystal that really has none."], "caution": "Some of these results are doubtful; see the notes after them.", "structure": {"cell": {"a": 5.481, "b": 5.642, "c": 9.29, "beta": 125.74}, "sites": [["Ca", "4e", 0.2592, 0.0517, 0.7498], ["Mn", "2a", 0, 0, 0], ["Nb", "2d", 0.5, 0, 0.5], ["O", "4e", 0.1553, 0.0274, 0.2427], ["O", "4e", 0.254, 0.6952, 0.0457], ["O", "4e", 0.3516, 0.2104, 0.0462]], "relaxed_in": "r²SCAN+U (U = 1.7 eV on Mn)", "starting_structure": "a calculated one from the Alexandria database"}, "values": {"refractive_index_at_long_wavelengths": 2.2, "electronic_permittivity": 4.83, "refractive_index_at_589_nm": 2.35, "refractive_index_at_589_nm_by_polarisation": {"at 52° from c": 2.26, "at 39° from a": 2.38, "at 35° from b": 2.42}, "birefringence_at_long_wavelengths": 0.069, "birefringence_at_589_nm": 0.156, "abbe_number": null, "onset_of_direct_absorption_at_1_per_μm_eV": 2.35, "onset_above_band_gap_eV": 0.62, "onset_of_direct_absorption_at_10_per_μm_eV": 3.06, "direct_absorption_at_589_nm_per_μm": 0, "efficiency_of_an_ideal_solar_cell_0.5_μm_thick_by_direct_absorption_percent": 10.1}, "ground_state": {"method": "r²SCAN+U", "program": "dft", "energy_above_hull_meV_per_atom": 7, "magnetic_order": "antiferromagnetic"}, "notes_on_the_results": {"notes": ["Every transition is moved up by 1.40 eV, which makes the least direct gap 2.34 eV, as in HSE06. The band gap in HSE06 is 1.72 eV, and without phonons nothing is absorbed between the two.", "The transition across r²SCAN+U's least direct gap is weak: its Kane energy 2|p|²/m is 0.11 eV, as a mean over polarisations. That is summed over the 2 transitions within about 0.03 eV of the lowest. No transition at that point up to 3.0 eV higher has a mean Kane energy of 1 eV.", "Some polarisation reaches 1 per μm at 2.34 eV, and at 2.68 eV all of them do, a spread of 0.34 eV. The first polarisation lies at 39° from b and the last perpendicular to the ab plane, 89° apart.", "Up to 9 eV, the mean ε₂, smoothed by 0.1 eV, has peaks of 1.4 at 2.7 eV, 2.6 at 4.5 eV and 7.7 at 6.5 eV.", "The mean index rises by 0.1790 from 656 to 486 nm, for an Abbe number of 7.6, which doesn't count, since the crystal absorbs at or near those wavelengths.", "Sunlight (AM1.5G) offers 21.8 mA/cm² above the band gap of 1.72 eV, of which a film 500 nm thick on a mirror, with no reflection at its front, absorbs 7.8 by direct transitions. With only the radiative loss of a perfect absorber with that gap, a film's efficiency would be 10.1%. With so indirect a gap a real film also absorbs with a phonon's help, as silicon does, and could be far more efficient. That is as uncertain as the absorption near the edge.", "The shift exceeds the gap that it corrects, so the strength of the absorption near the edge is uncertain. Where that absorption is strong, the index is uncertain too, even at long wavelengths. In a magnet one shift for all transitions is crude, and those within an ion's own shell, which colour many such crystals, are missing."]}, "run_times": {"this_property": ["HSE06 single point with band energies (40 atoms, 16 k-points, bands at 1 k-point, spin-polarised): 94 s on 32 vCPUs (AMD EPYC).", "r²SCAN+U single point with independent-particle optics (40 atoms, 96 k-points, 355 bands, k·p interpolation between the k-points, spin-polarised): 5.4 min on 16 vCPUs (AMD EPYC).", "r²SCAN+U single point with independent-particle optics (40 atoms, 96 k-points, 1 k-point for the optics, 130 empty bands, spin-polarised): 1.7 min on 16 vCPUs (AMD EPYC).", "Together these used 2.7 vCPU-hours."]}}